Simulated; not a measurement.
{"formula": "FeSb2O4", "space_group": "Pbam", "property": "relaxed structure and ground state", "method": {"name": "AM05", "program": "VASP 6.6.1", "in_general": "The crystal is relaxed with density functional theory in VASP, a plane-wave PAW code, using AM05, a GGA functional, with spin. DFT starts from a learned potential's guess (PET-MAD or PET-OMat) where that lies near the starting structure, and from the starting structure too where the guess goes far. A few collinear magnetic orders are tried wherever a moment survives, and the relaxation keeps the starting symmetry unless such an order lowers it. All this is at 0 K, for perfectly ordered crystals, without zero-point energy, spin–orbit coupling, a Hubbard U or long-range dispersion forces. VASP gives the energies, forces and stresses, and our own optimiser moves the atoms and the cell, with the stress corrected for the finite cutoff.", "caveats": ["The ground state's runs didn't search the filling of the open d or f shell, so a state of lower energy, perhaps with a gap, may have been missed."]}, "values": {"volume_Å3_per_atom": 15.22, "density_g_per_cm3": 5.66, "band_gap_eV": 0.08, "least_direct_gap_eV": 0.18, "magnetic_order": "antiferromagnetic", "net_spin_moment_μB_per_formula_unit": 0.0, "largest_atomic_spin_moment_μB": 3.29}, "structure": {"cell": {"a": 8.346, "b": 8.865, "c": 5.759}, "sites": [["Fe", "4e", 0, 0, 0.223], ["Sb", "4g", 0.1522, 0.3282, 0], ["Sb", "4h", 0.1742, 0.6783, 0.5], ["O", "4g", 0.1547, 0.107, 0], ["O", "4h", 0.0931, 0.142, 0.5], ["O", "8i", 0.1816, 0.8382, 0.2495]], "relaxed_in": "AM05", "starting_structure": "a measured one from the Crystallography Open Database", "before_relaxation": {"space_group": "P4_2/mbc", "cell": {"a": 8.59, "c": 5.913}, "sites": [["Fe", "4d", 0, 0.5, 0.25], ["Sb", "8h", 0.1659, 0.1764, 0], ["O", "8g", 0.1794, 0.6794, 0.25], ["O", "8h", 0.1412, 0.3982, 0]]}}, "measured": ["Measured at an unlisted temperature, in space group P4_2/mbc: a = 8.590 Å and c = 5.913 Å (Tschermaks Mineralogische und Petrographische Mitteilungen 22, 236, 1975; COD 9009583). The relaxed volume is 2.3% smaller. The relaxed crystal is less symmetric than the measured one: its cell's shape differs by strains of up to 3.9%, and its atoms are displaced by up to 0.16 Å."], "notes_on_the_results": {"notes": ["Relaxed FeSb₂O₄: space group Pbam, 28 atoms in the primitive cell, 15.22 Å³ per atom, 5.66 g/cm³", "The crystal began in space group P4_2/mbc with 28 atoms in the primitive cell, and lost some of that symmetry.", "Neighbours: Fe has 6 O (2 at 2.05, 2 at 2.09 and 2 at 2.18 Å) and 1 Fe at 2.57 Å [FeO₆ octahedron, angles 79 to 103°]. Sb1 has 3 O (1 at 1.96 and 2 at 2.00 Å) [SbO₃ trigonal pyramid]. Sb2 has 4 O (1 at 1.97, 2 at 2.02 and 1 at 2.74 Å) [SbO₃ trigonal pyramid; 2 more O at 3.28 Å]. O1 has 1 Sb at 1.96 Å and 2 Fe at 2.05 Å. O2 has 2 Sb at 1.97 and 2.74 Å and 2 Fe at 2.18 Å. O3 has 2 Sb at 2.00 and 2.02 Å and 1 Fe at 2.09 Å. The shortest Fe–Sb distance is 3.42 Å and Sb–Sb 3.49 Å.", "Elemental O couldn't be calculated in AM05, so there is no formation energy.", "Magnetism: antiferromagnetic, with no net moment. Spins are parallel out to 5.76 Å, and opposed in all of the Fe–Fe pairs at 6.09 Å and in all at 6.61 Å. The spins form alternating (010) layers, 4.4 Å apart. In the usual tetragonal axes of the undistorted crystal, they are (100) layers. The moments within atomic spheres, whose radii are about 0.4 of each atom's shortest bond and so grow with it, are Fe ±3.29, O2 ±0.07, O1 ±0.11 μB.", "This is the lowest state found from 11 collinear starts. On the structure to which parallel spins first relaxed, rougher runs with fewer k-points give the states these energies in meV per Fe, by the share of Fe–Fe pairs that are opposed: this order (none at 2.91 Å and all at 6.03 Å), −10.6; parallel, 0; none at 2.91 Å and half at 6.03 Å, +3.0; half at 2.91 Å and all at 6.03 Å, +75; all at 2.91 Å and none at 6.03 Å, +160. With each relaxed and with the full k-points, this state lies 19.1 meV per Fe below parallel spins. The list leaves out further states, from +78 up.", "Parallel spins gain 16.1 meV per Fe by a distortion that changes the crystal's symmetry, to which an opposed order led, and the comparison allows for that.", "Band gap (AM05): 0.08 eV, indirect, from the zone-boundary point k = (0.5, 0, 0.5) to the zone-boundary point k = (0, 0.5, 0). The least direct gap is 0.18 eV, at a point near k = (0.24, 0.44, 0). Here k is in the reciprocal axes of the conventional cell."]}, "run_times": {"this_calculation": ["The learned potential PET-OMat, first guess at the structure, which DFT may not use (28 atoms): 13 s on 4 vCPUs (AMD EPYC).", "VASP, AM05 single point, 28 runs: from 1.9 min (28 atoms, 45 k-points, light settings) to 2.0 h (56 atoms, 3×3×3 k-mesh, spin-polarised, light settings) on 32 vCPUs, summing to 11 h.", "The learned potential PET-OMat, finite-difference Hessian to precondition DFT's relaxation, 7 runs: from 8 s (28 atoms) to 19 s (56 atoms) on 4 vCPUs, summing to 97 s.", "VASP, AM05 relaxation, 7 runs: from 14 min (28 atoms, 175 k-points, 6 steps) to 4.6 h (56 atoms, 36 k-points, spin-polarised, 13 steps) on 32 vCPUs, summing to 14 h.", "VASP, AM05 single point with band energies (28 atoms, 120 k-points, bands at 174 k-points, spin-polarised): 84 min on 32 vCPUs (AMD EPYC).", "Together these used 828 vCPU-hours."]}}